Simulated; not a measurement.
{"formula": "Tl3PaPu2Se6", "space_group": "C2/m", "property": "electric field gradients and quadrupole couplings", "method": {"name": "r²SCAN+rVV10", "program": "dft", "known_error": "In our tests on 74 crystals, none a known magnet or with a U, 83 quadrupole couplings lay typically 10% from the measured ones, but small ones can be far off, and in four salts with nearly degenerate d orbitals Fe's Mössbauer splittings were mostly 1.6 to 3 times too large."}, "notes": ["The gradients are for atoms at rest. Vzz is the tensor's principal value of largest size. A site's number counts its element's sites in the structure's order.", "Spin–orbit coupling is left out, which can move the gradients at and beside Tl, Pa and Pu. In our tests it moved some heavy elements' by next to nothing, and Bi's in Bi₂Se₃ by over half.", "We haven't compared a gradient at Tl1 and Tl2 with measurement, so the known error doesn't cover it.", "The gradients are those of the magnetic state, whose order, uneven filling of the orbitals or slight distortion can give a site a gradient or an asymmetry that the structure's symmetry forbids. Where it makes a site's atoms differ, the largest is given.", "The remaining notes are on the crystal's structure and ground state.", "One compound that might be among its lowest competing phases, PaPu₂Se₅ (structure by analogy, space group Pnma, with 32 atoms in its primitive cell), went uncalculated, so the energy above the hull may be too low.", "Few compounds of Pa have been made, so a missing competing phase is likelier than usual.", "A partly filled 5f shell has several states in r²SCAN, and a calculation can end in one that is up to 0.1 eV per atom above the lowest, with another gap and another ranking of the magnetic orders.", "The ground state's moments on protactinium and plutonium are the spins alone, without the orbital moments that spin–orbit coupling brings. The real moments on protactinium and plutonium, and their order, may be quite different, or they may vanish.", "r²SCAN puts the filled 5f levels of protactinium and plutonium too high and the empty ones too low, which can close a gap, and then makes its magnetic order unreliable.", "r²SCAN+rVV10 can give a metal moments that are too large, or that the real one lacks, and can choose the wrong order."], "caution": "Some of these results are doubtful; see the notes after them.", "values": {"sites": {"Tl1": {"Vzz_1e21_V_per_m2": -5.18, "asymmetry": 0.69}, "Tl2": {"Vzz_1e21_V_per_m2": -4.64, "asymmetry": 0.17}, "Pa": {"Vzz_1e21_V_per_m2": null}, "Pu": {"Vzz_1e21_V_per_m2": null}, "Se1": {"Vzz_1e21_V_per_m2": 3.49, "asymmetry": 0.46, "Vzz_axis": "at 63° to its shortest bond (to Pa)"}, "Se2": {"Vzz_1e21_V_per_m2": 3.15, "asymmetry": 0.73, "Vzz_axis": "at 64° to its shortest bond (to Pa)"}}}, "structure": {"cell": {"a": 7.353, "b": 12.802, "c": 8.037, "beta": 107.91}, "sites": [["Tl", "2a", 0, 0, 0], ["Tl", "4g", 0, 0.3311, 0], ["Pa", "2d", 0, 0.5, 0.5], ["Pu", "4h", 0, 0.1665, 0.5], ["Se", "4i", 0.2451, 0, 0.7108], ["Se", "8j", 0.2314, 0.338, 0.7091]], "relaxed_in": "r²SCAN+rVV10", "starting_structure": "a calculated one from the Alexandria database"}, "ground_state": {"method": "r²SCAN+rVV10", "program": "dft", "energy_above_hull_meV_per_atom": 23, "magnetic_order": "ferromagnetic"}, "notes_on_the_results": {"notes": ["In 10²¹ V/m², Vzz comes out as −4.54 (asymmetry 0.71) at Pa and +10.5 (asymmetry 0.66) at Pu. That isn't given as a value, since the f shell may be partly filled, and this calculation can't be relied on for which of its orbitals are filled.", "By Löwdin's projections, Se1's p orbital along the axis of Vzz holds 1.48 electrons, and the two across it 1.51 each on average; Se2's p orbital along the axis of Vzz holds 1.48 electrons, and the two across it 1.51 each on average. These counts move charge from anions to cations, so they compare only between sites with like neighbours, and to about 0.03 electron. In our tests an imbalance of under 0.2 electron followed the gradient poorly.", "At Tl1 and Tl2, a coarser mesh of k-points may change the gradient by up to a quarter, or by 0.04 × 10²¹ V/m² where it is small."]}, "run_times": {"this_property": ["r²SCAN+rVV10 single point with electric field gradients (12 atoms, 567 k-points, spin-polarised): 11 min on 32 vCPUs (Intel Xeon).", "r²SCAN+rVV10 single point with electric field gradients (12 atoms, 294 k-points, spin-polarised): 19 min on 16 vCPUs (Intel Xeon).", "r²SCAN+rVV10 single point (12 atoms, 294 k-points, spin-polarised): 25 min on 16 vCPUs (Intel Xeon).", "Together these used 17 vCPU-hours."]}}